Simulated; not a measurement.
{"step": "Al(N(CH3)2)3* + IrCl(CO)3* → Al(N(CH3)2)3Cl* + Ir(CO)3*", "face": "IrAl(110)", "about": "Part of a network of reactions for the thermal atomic layer deposition of IrAl on itself. The slab was cut from the crystal at rev-vdW-DF2's lattice (a = 3.006 Å), and is 6.5 Å thick, with its lowest 50% of atoms held and Al and Ir outermost. In rev-vdW-DF2 it had the lowest surface energy, by only 1 to 3%, of 8 endings of 5 low-index faces that aren't polar, each in its smallest cell, at chemical potentials midway between those of the film's equilibria with its two neighbouring solids. In rev-vdW-DF2's tests of this slab with Cl, CO and an adatom, a finer k-mesh than the energies' moved an energy of adsorption by up to 0.04 eV (2.2%), a wider cell (where the site was the same) by 0.02 eV (1.0%), and more held layers by 0.08 eV (4.1%), where the percentages are of those energies' mean size.", "method": "Plane-wave PAW DFT in our DFT code. rev-vdW-DF2 made the structures and vibrations, from starts that learned potentials proposed, and r²SCAN+rVV10, optB88-vdW and RPBE are single points on those structures. optB88-vdW is close kin to rev-vdW-DF2, so their agreement shows little, and RPBE has no dispersion, so it binds large fragments too weakly. A star marks what is adsorbed. Each fragment is alone in its cell on a clean face, where a film that grows is crowded and rough. Energies are electronic, with no zero-point energy unless they say so. The slab is Al56Ir56, with its lowest 56 atoms held, in a cell of 1.79 nm² by 25 Å, with a dipole correction. Its k-mesh is 2×2 shifted for structures and 2×2 shifted for energies, which are extrapolated from a Gaussian smearing of 0.2 eV. Each energy had a search for lower electronic states. rev-vdW-DF2's also tested for a magnet, and the other methods have spin only where it found one. Wavenumbers are with the slab held still, so by the reduced mass the stretch of a bond to one of its atoms is too low, by up to about half where that atom is much the lighter. Reactants and products are each at their lowest found, and apart, from runs that aren't among those timed here. For a metal complex that any cycle doses, a whole silane, H2, O2, O3 and N2O, that is only among the forms in which it lands from the gas. Atoms count as bonded within 1.22 times the sum of their covalent radii plus 0.1 Å, and hollows of different stacking aren't told apart.", "search": "The learned potential PET-MAD began 36 scans and 80 guesses with the bonds half made, and refined the lowest, which it also tried at 24 other places. Another learned potential climbed from 32 copies of the lowest tops. DFT tried 1 of the lowest paths, and a lower one may exist. Moves between sites and conformers are taken to be faster than the step. One calculator jumped between all these structures, which is the likely cause of any warning on its trajectory's energy.", "known_errors": ["Against 15 barriers of small molecules on Ru, Rh, Ir and NiAl, derived from measurements (three are those of functionals that match molecular beams, one of them RPBE), the mean absolute error was 0.41 eV (46% of the mean size) in rev-vdW-DF2, 0.50 (55%) in r²SCAN+rVV10, 0.35 (39%) in optB88-vdW and 0.16 (18%) in RPBE. On average rev-vdW-DF2 put the 7 from the gas 0.56 eV (77%) too low, the 5 splittings on the surface 0.29 eV (31%) too low and the 3 recombinations 0.28 eV (22%) too high. In rev-vdW-DF2, 29 differences between them of over 0.2 eV (0.87 on average) were 58% off, and 86% had the right sign. So rev-vdW-DF2 missed our pass mark (0.2 eV and 25%, with differences under 50% off and 85% right in sign). RPBE met it. Trends between faces are barely tested. No measured case had a halogen, a precursor or a large ligand, or was on Mo or a silicide.", "In all 26 whole reactions that were checked against tabulated enthalpies (of metal halides, carbonyls and RuO₄), all four methods put the way from the gaseous precursor to the film too far uphill, by a mean 1.6 to 1.9 eV a molecule (47% to 57% of the mean size). Their spread doesn't show this error, and how it's shared among the steps is unknown.", "A random 162 steps were searched again on PET-MAD alone, about three times as hard and from another seed. In rev-vdW-DF2 its top was over 0.1 eV lower (about 14% of a typical barrier) in 24, and that much higher in 11. Only 10 of the lower ones were converged saddles that lead to the products, and those were at most 0.5 eV lower.", "As a test of the program alone, VASP made r²SCAN+rVV10 single points on the same structures for 1099 steps of smaller fragments without spin. Its barriers differed from our DFT code's by a mean 0.004 eV (0.6% of their mean size), and by at most 0.03."], "outcome": "The top is a saddle that was converged on DFT's forces, with a negative curvature along its mode. DFT relaxations from its two sides gave the structures before and after it. Those could stop at 0.05 eV/Å, so either may be a shelf and no true minimum.", "top_above_the_reactants_eV": {"rev-vdW-DF2": 1.26, "r²SCAN+rVV10": 1.24, "optB88-vdW": 1.32, "RPBE": 1.69, "range": "0.45 eV, 33% of their mean size (0.08 eV without RPBE)"}, "reaction_energy_eV": {"rev-vdW-DF2": -0.47, "r²SCAN+rVV10": -0.54, "optB88-vdW": -0.51, "RPBE": -0.25, "range": "0.29 eV, 66% of their mean size (0.07 eV without RPBE)", "signs": "agree"}, "rates": {"about": "By transition-state theory, at kT/h over the highest in free energy of the top and the two sides, with no tunnelling, diffusion or count of equivalent paths. Where two fragments meet, a constant is per site, and is to be multiplied by both coverages. The adsorbate's atoms vibrate harmonically on a rigid slab, with imaginary modes and those under 50 cm⁻¹ raised to that, which understates the entropy of what is loosely bound.", "°C": [200, 300, 400], "forward": {"rev-vdW-DF2_zero_point_change_to_the_top_eV": 0.03, "rev-vdW-DF2_prefactor_over_the_top_at_300_°C_per_s": "3.7e+11", "log10_rate_constant_per_s": {"rev-vdW-DF2": [-2.2, 0.2, 1.8], "r²SCAN+rVV10": [-1.9, 0.4, 2.0], "optB88-vdW": [-2.8, -0.3, 1.4], "RPBE": [-6.8, -3.6, -1.4], "range": [4.9, 4.0, 3.4], "range_without_RPBE": [0.9, 0.7, 0.6]}}, "backward": {"rev-vdW-DF2_zero_point_change_to_the_top_eV": -0.06, "rev-vdW-DF2_prefactor_over_the_top_at_300_°C_per_s": "1.9e+12", "log10_rate_constant_per_s": {"rev-vdW-DF2": [-5.6, -2.4, -0.2], "r²SCAN+rVV10": [-6.0, -2.8, -0.5], "optB88-vdW": [-6.6, -3.3, -0.9], "RPBE": [-7.9, -4.3, -1.8], "range": [2.3, 1.9, 1.6], "range_without_RPBE": [1.0, 0.9, 0.7]}}}, "in_rev-vdW-DF2": {"apart": {"Al(N(CH3)2)3*": "Al to 2 Al and 1 Ir; N to 1 Al (×2)", "IrCl(CO)3*": "Ir to 1 Al and 2 Ir; C to 1 Al and 1 Ir; O to 1 Al; C to 1 Ir; Cl to 1 Al and 1 Ir", "Al(N(CH3)2)3Cl*": "Al to 2 Al; N to 1 Al (×2); N to 1 Ir", "Ir(CO)3*": "Ir to 2 Al and 2 Ir; C to 1 Ir (×2)"}, "along_the_path": {"before": {"eV_against_the_top_on_the_structures_mesh": -0.11, "parting_Ir29–Cl36_Å": 2.6, "forming_Al1–Cl36_Å": 2.99, "bonded": "Al to 2 Al and 2 Ir; N to 1 Ir; N to 1 Al; Ir to 1 Al and 2 Ir; C to 1 Ir; C to 1 Al and 1 Ir; O to 1 Al; Cl to 1 Al"}, "top": {"eV_against_the_top_on_the_structures_mesh": 0.0, "parting_Ir29–Cl36_Å": 2.99, "forming_Al1–Cl36_Å": 2.47, "bonded": "Al to 1 Al and 2 Ir; N to 1 Ir; N to 1 Al; Ir to 1 Al and 2 Ir; C to 1 Ir; C to 1 Al and 1 Ir; O to 1 Al; Cl to 1 Al"}, "after": {"eV_against_the_top_on_the_structures_mesh": -1.06, "parting_Ir29–Cl36_Å": 4.72, "forming_Al1–Cl36_Å": 2.23, "bonded": "Al to 1 Al; N to 1 Ir; N to 1 Al; Ir to 1 Al and 2 Ir; C to 1 Ir; C to 1 Al and 1 Ir; O to 1 Al; Cl to 1 Ir"}}, "at_the_top": {"bonds_to_the_slab_Å": {"Al1–Al(s)": [2.87], "Al1–Ir(s)": [2.97, 2.99], "N6–Ir(s)": [2.29], "N15–Al(s)": [1.99], "Ir29–Al(s)": [2.49], "Ir29–Ir(s)": [2.71, 2.72], "C30–Ir(s)": [2.0], "C34–Ir(s)": [2.05], "C34–Al(s)": [2.4], "O35–Al(s)": [2.02], "Cl36–Al(s)": [2.4]}, "own_bonds_Å": {"Al1–N6": 1.95, "C2–N6": 1.48, "N6–C7": 1.49, "Al1–N15": 2.01, "C11–N15": 1.49, "N15–C16": 1.49, "Al1–N24": 1.87, "C20–N24": 1.45, "N24–C25": 1.45, "Ir29–C30": 2.18, "C30–O31": 1.18, "Ir29–C32": 1.86, "C32–O33": 1.16, "Ir29–C34": 1.94, "C34–O35": 1.25, "Al1–Cl36": 2.47}, "bader_charge_e": -1.83, "bader_charges_e": {"Al1": 2.31, "C2": 0.29, "N6": -1.21, "C7": 0.28, "C11": 0.29, "N15": -1.47, "C16": 0.27, "C20": 0.34, "N24": -1.27, "C25": 0.35, "Ir29": -0.06, "C30": 0.77, "O31": -1.09, "C32": 0.94, "O33": -1.11, "C34": 0.53, "O35": -1.26, "Cl36": -0.8}, "work_function_eV": {"clean": 5.18, "with_it": 4.76}, "d_band_centre_of_the_bonded_atoms_when_clean_eV": -1.7, "largest_move_of_a_slab_atom_Å": 0.31, "wavenumbers_cm-1": "39i 45 58 59 64 74 84 90 97 99 110 121 124 147 150 169 173 186 190 194 200 212 223 227 233 242 252 267 277 280 305 324 327 343 354 369 393 397 406 418 427 461 465 481 498 519 522 534 540 585 628 876 901 947 985 995 1045 1056 1060 1069 1078 1087 1094 1120 1124 1151 1181 1187 1221 1364 1375 1388 1390 1402 1410 1412 1414 1417 1425 1426 1434 1440 1447 1447 1451 1460 1468 1471 1794 1986 2814 2844 2874 2880 2881 2887 2888 2906 2928 2938 2946 2974 2980 2985 2986 2992 3061 3077", "structure_Å": "Al1 0.00 0.00 2.48; C2 2.71 1.09 2.75; H3 3.07 0.13 2.38; H4 3.41 1.87 2.41; H5 2.74 1.07 3.85; N6 1.34 1.40 2.27; C7 1.09 2.75 2.82; H8 1.06 2.72 3.93; H9 0.14 3.18 2.48; H10 1.92 3.42 2.53; C11 2.21 -2.07 2.97; H12 2.34 -3.16 3.02; H13 2.19 -1.68 4.01; H14 3.09 -1.68 2.44; N15 0.95 -1.75 2.25; C16 -0.01 -2.79 2.74; H17 -0.03 -2.79 3.84; H18 0.29 -3.79 2.38; H19 -1.04 -2.58 2.38; C20 -1.90 -0.78 4.54; H21 -2.38 -1.25 3.67; H22 -1.90 -1.51 5.37; H23 -2.56 0.06 4.85; N24 -0.56 -0.34 4.23; C25 0.04 0.35 5.36; H26 0.01 -0.29 6.26; H27 1.10 0.60 5.16; H28 -0.49 1.29 5.61; Ir29 -3.05 4.35 1.94; C30 -4.53 2.76 1.83; O31 -5.22 2.22 2.62; C32 -3.81 5.09 3.47; O33 -4.30 5.64 4.36; C34 -1.61 5.61 1.64; O35 -1.26 6.76 1.97; Cl36 -1.79 1.70 2.53; Al(s) 1.06 -1.51 0.28; Ir(s) 1.12 1.21 0.01; Ir(s) -1.36 -0.55 -0.13; Al(s) -3.98 5.63 0.02; Ir(s) -1.29 4.63 -0.12; Ir(s) -3.97 2.82 -0.09; Al(s) -1.35 7.40 0.06; Al(s) -1.41 2.04 0.18"}}, "notes": ["Whatever has over nine atoms other than H is in a wider cell than the rest. Each energy is taken against its own cell's clean slab."], "run_times": ["a search for a fragment's poses with the learned potential PET-MAD (140 atoms): 1,999 s on 16 vCPUs (AMD EPYC).", "a search for a step's saddles with the learned potential PET-MAD (148 atoms): 8,774 s on 16 vCPUs (Intel Xeon).", "rev-vdW-DF2 search for a saddle and its ends in our DFT code, with the learned potential PET-MAD choosing the steps (148 atoms): 2,571 s on 16 vCPUs (AMD EPYC).", "rev-vdW-DF2 relaxation of a slab in our DFT code (112 atoms): 81 s on 16 vCPUs (AMD EPYC).", "rev-vdW-DF2 single point on a slab in our DFT code, with a search for lower electronic states, 3 runs (112 to 148 atoms): 57 to 796 s each on 16 vCPUs (AMD EPYC, Intel Xeon).", "r²SCAN+rVV10 single point on a slab in our DFT code, with a search for lower electronic states, 2 runs (112 to 148 atoms): 245 to 262 s each on 16 vCPUs (AMD EPYC, Intel Xeon).", "optB88-vdW single point on a slab in our DFT code, with a search for lower electronic states, 2 runs (112 to 148 atoms): 75 to 108 s each on 16 vCPUs (AMD EPYC, Intel Xeon).", "RPBE single point on a slab in our DFT code, with a search for lower electronic states, 2 runs (112 to 148 atoms): 50 to 98 s each on 16 vCPUs (AMD EPYC, Intel Xeon).", "searches for saddles and their ends with a learned potential, and not DFT (148 atoms): 43 s on one shared H100.", "rev-vdW-DF2 force constants of an adsorbate by finite differences in our DFT code, 6 runs (148 atoms): 1,860 to 6,765 s each on 16 vCPUs (AMD EPYC, Intel Xeon)."]}